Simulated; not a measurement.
{"fragment": "CH3", "formula": "CH3", "covered_by": "Nb*, 26 in the cell, or 16.9 a nm²", "face": "NbSi₂(10-12)", "about": "Part of a network of reactions for the thermal atomic layer deposition of NbSi2 on itself. The slab was cut from the crystal at rev-vdW-DF2's lattice (a = 4.810, c = 6.607 Å), and is 7.6 Å thick, with its lowest 52% of atoms held and Si outermost. In rev-vdW-DF2 it had the lowest surface energy, by only 1 to 3%, of 24 endings of 6 low-index faces that aren't polar, each in its smallest cell, at chemical potentials midway between those of the film's equilibria with its two neighbouring solids. In rev-vdW-DF2's tests of this slab with Cl, CO and an adatom, a finer k-mesh than the energies' moved an energy of adsorption by up to 0.006 eV (0.5%), a wider cell (where the site was the same) by 0.01 eV (1.0%), and more held layers by 0.03 eV (2.5%), where the percentages are of those energies' mean size.", "method": "Plane-wave PAW DFT in our DFT code. rev-vdW-DF2 made the structures and vibrations, from starts that learned potentials proposed, and r²SCAN+rVV10, optB88-vdW and RPBE are single points on those structures. optB88-vdW is close kin to rev-vdW-DF2, so their agreement shows little. RPBE has no dispersion, so it binds large fragments too weakly, to the slab and to each other. A star marks what is adsorbed. Energies are electronic, with no zero-point energy unless they say so. PET-MAD ran with D3 dispersion. The slab is Nb27Si60, with its lowest 45 atoms held, in a cell of 1.53 nm² by 27.5 Å, with a dipole correction. Its k-mesh is 2×2 shifted for structures and 3×3 shifted for energies, which are extrapolated from a Gaussian smearing of 0.2 eV. Each energy had a search for lower electronic states. rev-vdW-DF2's also tested for a magnet, and the other methods have spin only where it found one. In a bond or a structure the slab's atoms are marked (s) and the layer's (l), and z is from the slab's highest atom under the layer alone. Atoms count as bonded within 1.22 times the sum of their covalent radii plus 0.1 Å, and hollows of different stacking aren't told apart. Wavenumbers are with the slab held still, so by the reduced mass the stretch of a bond to one of its atoms is too low, by up to about half where that atom is much the lighter. The layer is held still too, so the stretch of a heavy atom's bond to one of its light atoms can be several times too low. The layer serves as the surface. Its atoms stay near their places in the lowest arrangement found in which all touch the slab, and none of the slab's moves by over about 1.8 Å. Each energy is taken against that layer alone. Whatever the equation names is added to the whole layer. Whether such a layer would form, or last at a process's temperature, isn't tested here.", "the_layer_alone_in_rev-vdW-DF2": {"copies_by_their_bonds": {"Nb to 1 Si": 9, "Nb to 1 Nb and 2 Si": 4, "Nb to 2 Nb and 5 Si": 3, "Nb to 1 Nb and 3 Si": 3, "Nb to 3 Nb and 4 Si": 3, "Nb to 2 Nb and 3 Si": 2, "Nb to 1 Nb and 1 Si": 1, "Nb to 2 Nb and 4 Si": 1}, "contacts_of_bonding_length_between_copies": {"Nb–Nb": 82}, "it_rebuilds_the_face": "It moves atoms of the slab by up to about 1.8 Å."}, "known_errors": ["Against 9 binding energies of H, O and small molecules on Ru, Rh and Ir, derived from measurements, the mean absolute error was 0.33 eV (29% of the mean size) in rev-vdW-DF2, 0.49 (43%) in r²SCAN+rVV10, 0.33 (29%) in optB88-vdW and 0.29 (25%) in RPBE. In rev-vdW-DF2, all of them were too strong. RPBE's error is mostly that of NH₃ and two alkanes, which it binds too weakly or not at all. In rev-vdW-DF2, 7 differences between them of over 0.2 eV (0.61 on average) were 25% off, and 100% had the right sign. So rev-vdW-DF2 missed our pass mark (0.2 eV and 25%, with differences under 50% off and 85% right in sign). Trends between faces are barely tested. No measured case had a halogen, a precursor or a large ligand, or was on Mo or a compound.", "That check is of clean faces. Among spectators only two values were checked, water's binding among O on Ru and CO's barrier to burning among O on Rh (with 0.44 of a layer, against the measured 0.5), and the mean absolute error was 0.18 eV (20% of the mean size) in rev-vdW-DF2, 0.33 (37%) in r²SCAN+rVV10, 0.18 (21%) in optB88-vdW and 0.27 (30%) in RPBE. These are too few for a pass.", "A lower arrangement may exist. A fragment that is no step's reactant has seldom had such a start.", "Of 161 random states and tops on covered faces, a search twice as long from another seed found one lower by over 0.1 eV for 29 (18%), by 1.12 eV at most, and only a higher one for 25. It found one for 1 of the 2 that had none.", "In 14 random cases with no spin in the narrower cells, VASP's r²SCAN+rVV10 gave the saddles' heights over their two ends within 0.008 eV of this program's on average (1.0% of their mean size), and 0.04 eV at worst."], "search": "The learned potential PET-MAD relaxed 32 starts, and then 16 changes to the lowest. Another learned potential relaxed the lowest again, with more starts. DFT relaxed 5 of the proposed structures.", "reaction": "CH3(g) → CH3*", "its_energy_eV": {"covered": {"rev-vdW-DF2": -2.75, "r²SCAN+rVV10": -2.7, "optB88-vdW": -2.68, "RPBE": -2.11, "range": "0.64 eV, 25% of their mean size (0.07 eV without RPBE)", "signs": "agree"}, "clean": {"rev-vdW-DF2": -2.55, "r²SCAN+rVV10": -2.52, "optB88-vdW": -2.48, "RPBE": -2.03}}, "rise_from_the_clean_face_eV": {"r²SCAN+rVV10": -0.18, "optB88-vdW": -0.2, "RPBE": -0.09, "signs": "agree"}, "in_rev-vdW-DF2": {"bonded": "C to 3 Nb; H to 1 Nb (×2)", "bonded_on_the_clean_face": "C to 1 Nb and 1 Si; H to 1 Nb", "bonds_to_the_slab_Å": {"C1–Nb(l)": [2.46, 2.48, 2.52], "H2–Nb(l)": [2.21], "H4–Nb(l)": [2.22]}, "own_bonds_Å": {"C1–H2": 1.13, "C1–H3": 1.1, "C1–H4": 1.13}, "bader_charge_e": -0.63, "bader_charges_e": {"C1": -0.56, "H2": -0.06, "H3": 0.03, "H4": -0.04}, "work_function_eV": {"the_layer_alone": 4.13, "with_it": 4.04}, "wavenumbers_cm-1": "185 224 285 356 486 665 1243 1330 1361 2626 2640 2964", "structure_Å": "C1 0.00 0.00 2.67; H2 0.59 -0.73 3.31; H3 0.15 0.97 3.17; H4 -1.05 -0.28 2.99; Nb(l) 0.43 0.95 0.44; Nb(l) 1.87 -1.32 1.62; Nb(l) -1.58 -0.50 0.84"}, "doubts": ["Some of these results are doubtful; see the notes after them."], "notes_on_the_results": {"doubts": ["CH3* moves distant atoms of the slab or the layer by up to 1.6 Å, so its energy may include a change of the face itself.", "In rev-vdW-DF2 2 of 5 starts of CH3* didn't stay as they were. The lowest of those moved an atom of the surface by 1.7 Å, 0.13 eV below the given state, which may be short-lived.", "The layer itself may not last. In rev-vdW-DF2 a structure of it in which one of the slab's atoms left its site lay 1.15 eV lower, and was set aside."]}, "run_times": ["a search for a fragment's layers with the learned potential PET-MAD (117 atoms): 2,998 s on 16 vCPUs (AMD EPYC).", "anneals by molecular dynamics, and relaxations with a learned potential, and not DFT (113 atoms): 100 s on one shared H100.", "relaxations with a learned potential, and not DFT, 2 runs (113 to 117 atoms): 2 to 7 s each on one shared H100.", "rev-vdW-DF2 relaxation of a slab in our DFT code, 10 runs (113 to 117 atoms): 87 to 613 s each on 16 vCPUs (AMD EPYC, Intel Xeon).", "rev-vdW-DF2 single point on a slab in our DFT code, with a search for lower electronic states, 6 runs (113 to 117 atoms): 89 to 1,297 s each on 16 vCPUs (AMD EPYC, Intel Xeon).", "a search for a fragment's poses with the learned potential PET-MAD (117 atoms): 386 s on 16 vCPUs (Intel Xeon).", "r²SCAN+rVV10 single point on a slab in our DFT code, with a search for lower electronic states, 3 runs (113 to 117 atoms): 300 to 378 s each on 16 vCPUs (AMD EPYC, Intel Xeon).", "optB88-vdW single point on a slab in our DFT code, with a search for lower electronic states, 3 runs (113 to 117 atoms): 164 to 267 s each on 16 vCPUs (Intel Xeon).", "RPBE single point on a slab in our DFT code, with a search for lower electronic states, 3 runs (113 to 117 atoms): 64 to 224 s each on 16 vCPUs (AMD EPYC, Intel Xeon).", "rev-vdW-DF2 force constants of an adsorbate by finite differences in our DFT code (117 atoms): 1,752 s on 16 vCPUs (Intel Xeon)."]}